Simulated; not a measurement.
{"formula": "SrCoO3", "space_group": "Pna2_1", "property": "orbital make-up of the electronic states", "method": {"name": "r²SCAN+U (U = 2.3 eV on Co), with Löwdin's projections of the states", "program": "our DFT code", "known_error": "In our tests on eleven compounds of Cr to Ni, VASP's U, which acts on other orbitals than our DFT code's, gave the d states 1 to 9 points more of the valence edge, in one made the lowest empty state another band's, and moved the d states' centre up by up to 0.4 eV and the anion's p down by up to 0.6 in the five where those were compared, while another choice of orbitals often changes a share by 10 to 60% of itself."}, "notes": ["Our DFT code projects the states on free atoms' orbitals, made orthogonal by Löwdin's method, and our own script averages over energy, so counts and shares are approximate.", "A shell's centre is the mean energy of the middle 80% of its filled states, over all its element's atoms, and its marks are the means around their 10% and 90% points. Its count includes its share of the bonds, so a formally empty shell has one too.", "What a shell has below the lowest energy that is counted, as in the 2s bands of N, O and F, is left out, so its count can be short.", "Energies are from the valence-band top, and states are counted down to −12 eV. A shell may have gaps between its marks, so its centre is a mean and needn't be a level. Weight in a distant band can pull a mark far out, and the centre too.", "The U lowers the filled states of the shell that it acts on and raises the empty ones, so these figures depend on its size.", "The shares of the highest filled and the lowest empty state are means over any states that are degenerate with them. Those within 0.3 eV can differ, since a flatter band nearby can outweigh that state.", "The rest of the states lies in shells that aren't named, such as most elements' outer s, or in no orbital, as between the atoms. Most metals' empty p shells aren't projected on, so their neighbours' counts and shares take in part of that weight.", "The empty d shell of Sr is projected on for the shares, and not for the counts.", "The d shell of Sr is wide enough to take in part of the neighbours' states, so its weight in the filled states can be too high.", "The remaining notes are on the crystal's structure and ground state.", "In our tests on oxides, the gap in r²SCAN with a U missed measured ones by 0.5 eV on average, and was about as often too wide as too narrow.", "r²SCAN+U can choose the wrong magnetic order, or give one to a crystal that really has none.", "With a U, an order of the d orbitals can distort a crystal far more than it really does."], "caution": "The crystal's structure or ground state is in some doubt; see the notes after the results.", "values": {"filled_shells": {"Co 3d": {"electrons_per_atom": 6.9, "centre_eV": -3.26, "lower_mark_eV": -5.6, "upper_mark_eV": -0.5}, "O 2p": {"electrons_per_atom": 5.0, "centre_eV": -2.27, "lower_mark_eV": -4.8, "upper_mark_eV": -0.4}}, "shares_within_0.3_eV_of_the_valence_band_top_percent": {"O 2p": 69, "Co 3d": 28, "Sr 4d": 2, "the rest": 1}, "shares_within_0.3_eV_of_the_conduction_band_bottom_percent": {"Co 3d": 78, "O 2p": 20, "Sr 4d": 2, "the rest": 1}, "shares_of_the_highest_filled_state_percent": {"O 2p": 95, "Co 3d": 3, "Sr 4d": 1, "the rest": 1}, "shares_of_the_lowest_empty_state_percent": {"Co 3d": 74, "O 2p": 22, "Sr 4d": 2, "the rest": 2}}, "structure": {"cell": {"a": 4.849, "b": 9.239, "c": 5.43}, "sites": [["Sr", "4a", 0.2473, 0.085, 0], ["Co", "4a", 0.098, 0.7496, 0.0015], ["O", "4a", 0.1399, 0.3273, 0.2744], ["O", "4a", 0.1477, 0.0957, 0.5021], ["O", "4a", 0.159, 0.3273, 0.7287]], "relaxed_in": "r²SCAN+U (U = 2.3 eV on Co)", "starting_structure": "a guess, made by putting other elements into another crystal's structure, and relaxing or resizing it with learned potentials"}, "ground_state": {"method": "r²SCAN+U", "program": "our DFT code", "energy_above_hull_meV_per_atom": 1, "magnetic_order": "antiferromagnetic", "kind_of_order_is_decided_in_this_method": false}, "notes_on_the_results": {"notes": ["The remaining notes are on the crystal's structure and ground state.", "The crystal's structure is within 0.1 Å of space group Pnma.", "The crystal's relaxation began in space group Pnma with 20 atoms in the primitive cell, and didn't keep that symmetry.", "The pattern of the opposed spins is in doubt, since the order that was lowest in rougher runs seems to lack a change of structure by which the ground state gained.", "The electrons with a U may settle in several states, and this is the lowest that a search found in this cell."]}, "run_times": {"this_property": ["Our DFT code, r²SCAN+U single point with density of states, 2 runs (40 atoms, 45 k-points, 420-point k-mesh for the density of states, spin-polarised): 17 to 19 min each on 16 vCPUs (AMD EPYC).", "Of these, the runs added for the analysis of the shells (methods run: r²SCAN+U) used 4.6 vCPU-hours.", "Of these, the runs added for the analysis of the band edges (methods run: r²SCAN+U) used 5.0 vCPU-hours.", "A calculation may also rest on runs that weren't added for it."]}}